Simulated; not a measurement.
{"formula": "Mn3GeN", "space_group": "Cmcm", "property": "relaxed structure and formation energy", "method": {"name": "r²SCAN", "program": "dft", "known_error": "On magnetic metals in our tests, it missed measured formation enthalpies by 0.08 eV per atom and volumes by 2% on average. Its competing phases and elements may have used any of our builds. Put on one zero, their energies agreed within 0.13 meV per atom in nine of ten, but about one magnetic run in fifty ended in another state."}, "notes": ["A learned potential took the relaxation's first steps, and DFT finished it. No distortion of lower symmetry was looked for, except any that an order of spins or orbitals brings, so the crystal may be unstable against one.", "The hull is built from a list of measured and predicted phases of these elements, in the same method. Most of those were relaxed by a learned potential and then loosely by DFT, which in a few left the potential's cell as it was.", "In our tests the cohesive energies of 22 transition metals missed by 0.4 eV per atom on average, and a compound carries its elements' errors in proportion.", "The states at the Fermi level are averaged over about 0.1 eV.", "A label such as Mn1 counts that element's sites, in the structure's order.", "r²SCAN can give a metal moments that are too large, or that the real one lacks, and can choose the wrong order.", "r²SCAN's large moments on Mn made several metals' volumes over 5% too large in our tests."], "values": {"formation_energy_eV_per_atom": -0.401, "energy_above_hull_meV_per_atom": 0, "cohesive_energy_eV_per_atom": 4.07, "band_gap_eV": 0.0, "states_at_fermi_level_per_eV_per_atom": 0.35, "unenhanced_sommerfeld_coefficient_mJ_per_K2_per_mol_of_atoms": 0.83, "density_g_per_cm3": 6.49, "volume_Å3_per_atom": 12.87, "magnetic_order": "antiferromagnetic", "kind_of_order_is_decided_in_this_method": true, "net_moment_μB_per_formula_unit": 0.0, "dimensions_of_bonding": 3, "is_polar": false, "nearest_neighbours_Å": {"Mn–N": 1.95, "Mn–Ge": 2.57}, "neighbours": {"Mn1": "2 N at 1.95 Å (156° apart), 2 Ge at 2.69 Å and 10 Mn (4 at 2.84, 4 at 2.94 and 2 at 3.08 Å)", "Mn2": "2 N at 2.13 Å (92° apart), 3 Ge (1 at 2.57 and 2 at 2.61 Å) and 10 Mn at 2.84 to 3.14 Å", "Ge": "8 Mn (2 at 2.57, 4 at 2.61 and 2 at 2.69 Å) and 2 Ge at 3.08 Å", "N": "6 Mn (2 at 1.95 and 4 at 2.13 Å) [NMn₆ octahedron]"}, "lowest_mixture_of_other_formulas": [{"formula": "Mn3N2", "space_group": "I4/mmm", "share_of_atoms": 0.5, "formation_energy_eV_per_atom": -0.585, "structure_is_from": "the Materials Project"}, {"formula": "Mn5Ge3", "space_group": "P6_3/mcm", "share_of_atoms": 0.48, "formation_energy_eV_per_atom": -0.193, "structure_is_from": "the Materials Project"}, {"formula": "Ge", "share_of_atoms": 0.02}], "energy_above_that_mixture_meV_per_atom": -16}, "measured": ["Measured on GeNMn3 (T4 tetragonal, I4/mcm): saturation moment per atom 0.158 μB (approximate, extrapolated to 0 K and infinite field)."], "structure": {"cell": {"a": 3.076, "b": 10.969, "c": 7.631}, "sites": [["Mn", "4c", 0, 0.0367, 0.25], ["Mn", "8f", 0, 0.37, 0.0492], ["Ge", "4c", 0, 0.7376, 0.25], ["N", "4a", 0, 0, 0]], "relaxed_in": "r²SCAN", "before_relaxation": {"source": "a calculated one from the Open Quantum Materials Database", "space_group": "Cmcm", "cell": {"a": 2.911, "b": 10.211, "c": 7.505}, "sites": [["Mn", "4c", 0, 0.0392, 0.25], ["Mn", "8f", 0, 0.3699, 0.0383], ["Ge", "4c", 0, 0.7452, 0.25], ["N", "4a", 0, 0, 0]]}}, "notes_on_the_results": {"notes": ["The formation energy is relative to antiferromagnetic δ-Mn (lower in r²SCAN than its usual form), diamond Ge and N₂ molecules.", "Another structure of this formula, one from the Materials Project in space group I4/mcm, lies 9 meV per atom above the crystal."]}, "run_times": {"relaxation_and_ground_state": ["The learned potential PET-OMat, first guess at the structure, which DFT may not use (10 atoms): 8 s on 4 vCPUs (AMD EPYC).", "r²SCAN single point, 23 runs (10 atoms): from 12 s (288 k-points, light settings) to 34 s (288 k-points, spin-polarised, light settings) on 4 vCPUs (Intel Xeon), summing to 9.5 min.", "r²SCAN single point, 28 runs (spin-polarised): from 5 s (20 atoms, 144 k-points, light settings) to 34 s (10 atoms, 800 k-points) on 16 vCPUs, summing to 6.1 min.", "r²SCAN relaxation, 11 runs (spin-polarised): from 7 s (10 atoms, 288 k-points, 4 steps) to 69 s (20 atoms, 168 k-points, 11 steps) on 16 vCPUs, summing to 6.9 min.", "r²SCAN single point with band energies (20 atoms, 400 k-points, bands at 186 k-points, spin-polarised): 30 s on 16 vCPUs (AMD EPYC).", "Together these used 4.2 vCPU-hours."]}}